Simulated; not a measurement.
{"title": "Selective deposition: binding and first reactions of IMe [1,3-dimethylimidazol-2-ylidene] on methylated amorphous SiO₂ (a model of SiOCH), with 2.8 Si–CH₃ and 1.4 OH per nm²", "notation": "A star marks what is bound to the surface. ·H marks a molecule or ligand that has taken up a hydrogen.", "series": [{"series": "Selective deposition: IMe [1,3-dimethylimidazol-2-ylidene] on each surface", "what_changes": "the surface"}, {"series": "Selective deposition: each inhibitor on methylated amorphous SiO₂ (a model of SiOCH), with 2.8 Si–CH₃ and 1.4 OH per nm²", "what_changes": "the inhibitor"}], "method": {"slab": "The slab was cut from a glass that the learned potential PET-MAD-S 1.6 quenched from the melt, and that r²SCAN+rVV10 relaxed to zero stress. Its lower part is held, and the cut bonds there are capped with H or OH. That potential chose which silanols to condense, and CH₃ then took the place of four of the six OH that were left. One OH lies in the open, and the other is sheltered, on a Si that also bears a CH₃. r²SCAN+rVV10 relaxed that, and found none of a learned potential's annealed forms lower. For this record DFT relaxed all but the 34 held atoms of the slab's 109 (Si₂₉C₄H₂₀O₅₆), in a periodic cell of 12.05 by 12.04 Å at 91° (1.45 nm²) that is 32.5 Å high.", "dft": "Plane-wave PAW DFT, with a cutoff of 540 eV (around which the plane waves fade out), the Γ point alone, Gaussian smearing of 0.01 eV and a dipole correction. Each gas is one molecule in a box, at the same cutoff. Structures were converged on r²SCAN+rVV10's own forces, to 0.03 eV/Å unless a doubt says otherwise, by our optimiser, in which a learned potential only chooses the next point. Each energy is then a single point with a search for lower electronic states, magnetic ones included. The values in HSE06-D3(BJ), optB88-vdW, rev-vdW-DF2 and ωB97M-V are such single points on r²SCAN+rVV10's structures, and not those methods' own minima or saddles.", "search_for_poses": "Poses of the whole molecule were proposed by the learned potential PET-MAD-S 1.6.0 and another learned potential, from 240 starts and by brief heating. DFT relaxed 6 of the lowest. The bound state is the lowest that stayed whole, of those and of the reactions' own starts, and a lower one may exist.", "search_for_reactions": "The sorts of reaction were chosen by rule, from the molecule's groups and the face's sites. Each was searched with the potential PET-MAD (PET-MAD-S 1.6, learned from r²SCAN without spin), with D3(BJ) added, from many docked starts at a few sites of each kind and from the lowest poses, by climbing from half-made bonds and by driving them. A second search with a learned potential proposed further paths. DFT followed the likeliest paths of the likeliest sorts, going by their tops and by how firmly their products are held. A product is its own path's, and a lower one may lie at another site. A saddle has a negative curvature in DFT, and was followed down on both sides. No barrier was searched for between the gas, the bound state and a path's own start. A lower path, or another reaction altogether, may exist.", "warnings": "The optimiser's points go through the program's interface for dynamics, which can warn of a trajectory's energy whenever the search jumps to an unrelated structure. A real change of electronic state at a given structure shows against its single point, and is then listed as a doubt.", "states": "All of these are r²SCAN+rVV10's, unless a key names another method. An atom's number is its place in the cell, and a bonded neighbour is any atom within about 1.3 times the sum of the covalent radii, which at a saddle can be a mere contact. Energies count from the surface before the step, with any arriving gas far away. An imaginary wavenumber is from DFT's curvature along a direction that the optimiser's model gave, so its size is a lower limit. A slab's gap and edges are those of the whole thin slab at its k-points, surface states and underside included, so they aren't the material's own. Where a molecule has no bound empty level, its LUMO is a state of its box. The dipole is the whole cell's, and is positive where its positive end is on top. Lists of vibrations hold the other atoms still, and so can give a smaller imaginary one. Positions are those of the molecule and the atoms that hold it, with the vacuum along +z."}, "known_errors": ["This method's transition states missed our check against measurements: r²SCAN+rVV10 put 18 of 19, mostly of small molecules on silicon and metals, lower against the gas than experiments do, and was off by 0.38 eV on average (76% of their mean size, or 3.7 decades in a rate at 250 °C), and rev-vdW-DF2 by 0.30 eV (59%). A second check judged r²SCAN+rVV10's mean errors by pass marks that we fixed beforehand. Its measurements are mostly of small molecules, and its desorptions mostly of weakly bound ones, near 200 K. The 55 free-energy barriers to desorption from metals were 22% off, mostly too high, which passes, but is no better than guessing one value for all (rev-vdW-DF2 was 30% off, mostly too low, and misses). Without Au and Ag r²SCAN+rVV10's error is 32%, which would miss. The 31 on bare oxides and graphite were 18% off, which passes (rev-vdW-DF2 was 29% off, and misses). The 20 prefactors of desorption were 1.5 decades off, mostly too high, which only just passes, but is no better than guessing one value for all. The 16 free-energy barriers to a first reaction on metals were 26% off, mostly too low, which misses (rev-vdW-DF2 was 26% off, mostly too low, and misses). The 14 free-energy barriers to a layer's decomposition on metals were 51% off, mostly too high, which misses, and is no better than guessing one value for all (rev-vdW-DF2 was 50% off, and misses). The worst was four times too high, in a perfect layer that left its fragments no free site, and 3 more layers gave no value. The 10 chances that a precursor reacts at a collision were 4.2 decades off, too high in 8, which misses, and is no better than guessing one value for all (rev-vdW-DF2 was 4.0 decades off, too high in 8, and misses). About half of those references are our estimates from the dose that saturates a face, whereas the calculation is for its best site. The 12 chances that H₂ or CH₄ reacts at a collision with a metal were 1.6 decades off, too high in 12, which passes (rev-vdW-DF2 was 1.0 decades off, too high in 10, and passes). The 43 full layers' densities were 27% off, which misses. On metals the outcome was right for 42 of 43 molecules that react on heating, and 18 of 27 that leave whole, which misses. Another 5 of its slowest cases hadn't ended. No rate was checked for a precursor of Mo, Ru or Hf, on a native oxide, or for any precursor on a layer.", "In r²SCAN+rVV10, 39 bound states moved by 0.02 eV on average (1% of the binding), and by 0.2 eV at most. The tops of 34 fastest reactions moved by 0.11 eV (11% of the barrier): four were lower by 0.1 to 0.5 eV, and three were higher, the worst by 0.8 and 1.2 eV. Once a slower reaction's top fell by 0.5 eV, which made it the fastest. Both searches share their potentials and their rules for sites, so they can miss the same path.", "Outside the rates, energies are electronic ones, extrapolated to no smearing, with no zero-point, thermal or entropy terms and no spin–orbit coupling. They hold for this slab and coverage, and the slab's size wasn't varied for this case.", "The face is one ideal slab, without steps, defects or impurities other than any that its description names, and it carries one such molecule in each cell.", "These are calculated steps on ideal slabs, and no forecast of whether or where a film grows, even where the methods agree. A rule that we built on such steps called 22 of 50 published cases of selective deposition rightly (44%), where always saying “no selectivity” gets 25.", "The SiOCH slab may not be in its lowest form. "], "doubts": ["This is one patch of 1.5 nm² of one glass, whose sites differ from each other and from other patches'. It has strained small rings, and hollows about 5 Å deep. Its methyls are all on top, where a real low-k film also has them inside, and often pores."], "binding": {"value": {"quantity": "adsorption energy, which is negative where it binds. With its sign turned it's the barrier to desorption, if none lies in the way of adsorption", "eV": {"r²SCAN+rVV10": -1.26, "HSE06-D3(BJ)": -1.31, "optB88-vdW": -1.44, "rev-vdW-DF2": -1.23, "ωB97M-V": -1.19}, "agreement": "The slab's 5 methods with dispersion agree on the sign, and span 0.25 eV, or 20% of r²SCAN+rVV10's value."}, "relaxed_poses_above_the_lowest_in_r²SCAN+rVV10_eV": "0.00 (it reacted), 0.12, 0.12, 0.12, 0.54, 0.59. These are the relaxations' own energies, before any search for a lower magnetic state.", "held_by": "1 hydrogen bond between its C and the face's H", "shortest_distances_Å": {"its C to the face's H": 1.59}, "states": {"the surface alone": {"bonded_neighbours_Å": {"O106": "H107 0.96, Si71 1.62", "H107": "O106 0.96"}, "bader_charges_e": {"O106": -1.43, "H107": 0.61}, "gap_eV": {"r²SCAN+rVV10": 6.29, "HSE06-D3(BJ)": 7.33}, "band_edges_from_the_vacuum_eV": {"r²SCAN+rVV10": {"highest_filled": -7.73, "lowest_empty": -1.43}, "HSE06-D3(BJ)": {"highest_filled": -8.57, "lowest_empty": -1.24}}, "dipole_e_Å": -0.13}, "the free molecule": {"bonded_neighbours_Å": {"N111": "C116 1.36, C112 1.38, C110 1.45", "C116": "N114 1.36, N111 1.36"}, "bader_charges_e": {"N111": -1.31, "C116": 0.79}, "homo_lumo_gap_eV": {"r²SCAN+rVV10": 4.89, "HSE06-D3(BJ)": 5.27}}, "the bound molecule": {"bonded_neighbours_Å": {"O106": "H107 1.07, Si71 1.58", "H107": "O106 1.07", "N111": "C116 1.35, C112 1.38, C110 1.45", "C116": "N114 1.35, N111 1.35"}, "bader_charges_e": {"O106": -1.53, "H107": 0.59, "N111": -1.32, "C116": 0.81, "sum over the atoms from the gas": 0.16}, "gap_eV": {"r²SCAN+rVV10": 4.85, "HSE06-D3(BJ)": 5.51}, "dipole_e_Å": 0.23}}, "vibrations": {"method": "r²SCAN+rVV10, harmonic, with imaginary wavenumbers written as negative", "moving_atoms": "C5H8N2", "zero_point_energy_less_the_reactants_eV": 0.06, "wavenumbers_per_cm": [3280, 3257, 3151, 3146, 3108, 3103, 3035, 3032, 1597, 1505, 1500, 1485, 1479, 1475, 1444, 1416, 1389, 1367, 1353, 1233, 1150, 1146, 1126, 1091, 1087, 1032, 1025, 819, 755, 721, 656, 631, 622, 447, 306, 274, 227, 145, 143, 115, 108, 98, 73, 55, 33]}, "positions_Å": "Si71 10.33 0.71 14.55; O106 11.12 0.90 15.91; H107 12.18 0.76 16.00; C110 15.07 2.31 15.46; N111 14.85 1.18 16.35; C112 15.80 0.68 17.21; C113 15.23 -0.37 17.84; N114 13.95 -0.47 17.33; C115 12.98 -1.48 17.72; C116 13.69 0.48 16.41; H117 14.14 2.54 14.96; H118 15.40 3.18 16.03; H119 15.83 2.06 14.72; H120 16.80 1.08 17.27; H121 15.62 -1.06 18.57; H122 12.79 -1.43 18.79; H123 12.06 -1.30 17.17; H124 13.36 -2.48 17.47"}, "reactions": [{"sort": "protonation of its carbene by the face's O–H", "equation": "O–H* + IMe → O* and (IMe·H)*", "reacting_bonds": {"where_the_path's_search_began": "at an OH bonded to one Si, with that group's own hydrogen", "bonds_to_form": ["H107–C116"], "bonds_to_break": ["O106–H107"]}, "outcome": "One saddle was found on the path.", "clusters": "A value “on a cluster” is the slab's in ωB97M-V, plus the named method's less ωB97M-V's on C5H12N2OSi, which is cut from each structure around the reacting atoms, with H on its 3 cut bonds. A gas is its own cluster. Those runs are the DFT code's, all-electron and scalar-relativistic, with the functionals in x2c-TZVPPall with added diffuse functions, and with no counterpoise correction. CCSD(T) is on restricted Hartree–Fock orbitals, with a frozen core and frozen natural orbitals, in x2c-TZVPPall, and MP2 adds the step to x2c-QZVPPall with diffuse functions, without extrapolating. Whatever the cluster leaves out, such as most of a molecule's binding by dispersion, stays the hybrid's. As a test of the cut, the change from r²SCAN+rVV10 to ωB97M-V in the reaction energy differs by 0.10 eV between cluster and slab, or 7% of that value.", "values": [{"quantity": "barrier, from the bound molecule to the highest saddle", "eV": {"r²SCAN+rVV10": 0.0, "HSE06-D3(BJ)": 0.01, "optB88-vdW": -0.01, "rev-vdW-DF2": -0.01, "ωB97M-V": 0.04}, "agreement": "The slab's 5 methods with dispersion lie on both sides of zero, and span 0.05 eV."}, {"quantity": "energy of the highest saddle, from the reactants apart", "eV": {"r²SCAN+rVV10": -1.25, "CCSD(T) on a cluster": -1.15, "HSE06-D3(BJ)": -1.3, "optB88-vdW": -1.44, "rev-vdW-DF2": -1.25, "ωB97M-V": -1.15}, "agreement": "The slab's 5 methods with dispersion agree on the sign, and span 0.29 eV, or 23% of r²SCAN+rVV10's value."}, {"quantity": "reaction energy with all the products on the surface, from the reactants apart", "eV": {"r²SCAN+rVV10": -1.38, "CCSD(T) on a cluster": -1.33, "HSE06-D3(BJ)": -1.42, "optB88-vdW": -1.64, "rev-vdW-DF2": -1.41, "ωB97M-V": -1.32}, "agreement": "The slab's 5 methods with dispersion agree on the sign, and span 0.32 eV, or 23% of r²SCAN+rVV10's value."}], "states": [{"state": "the path's start", "is": "a minimum", "energy_eV": -1.26, "lengths_Å": {"H107–C116": 1.57, "O106–H107": 1.08}, "bonded_neighbours_Å": {"O106": "H107 1.08, Si71 1.58", "H107": "O106 1.08", "C116": "N114 1.35, N111 1.35"}, "bader_charges_e": {"O106": -1.54, "H107": 0.59, "C116": 0.82, "sum over the atoms from the gas": 0.17}, "gap_eV": {"r²SCAN+rVV10": 4.87, "HSE06-D3(BJ)": 5.53}, "dipole_e_Å": 0.24}, {"state": "the saddle", "is": "a saddle", "energy_eV": -1.25, "lengths_Å": {"H107–C116": 1.45, "O106–H107": 1.14}, "angles_deg": {"O106–H107–C116": 169}, "imaginary_wavenumber_per_cm": 277, "bonded_neighbours_Å": {"O106": "H107 1.14, Si71 1.57", "H107": "O106 1.14", "C116": "N114 1.35, N111 1.35"}, "bader_charges_e": {"O106": -1.54, "H107": 0.56, "C116": 0.84, "sum over the atoms from the gas": 0.22}, "gap_eV": {"r²SCAN+rVV10": 4.96, "HSE06-D3(BJ)": 5.69}, "dipole_e_Å": 0.3}, {"state": "the path's end", "is": "a minimum", "energy_eV": -1.38, "lengths_Å": {"H107–C116": 1.12, "O106–H107": 1.67}, "bonded_neighbours_Å": {"O106": "Si71 1.55", "H107": "C116 1.12", "C116": "H107 1.12, N114 1.34, N111 1.34"}, "bader_charges_e": {"O106": -1.6, "H107": 0.35, "C116": 1.0, "sum over the atoms from the gas": 0.53}, "gap_eV": {"r²SCAN+rVV10": 4.34, "HSE06-D3(BJ)": 5.45}, "dipole_e_Å": 0.48}], "vibrations_at_its_top": {"method": "r²SCAN+rVV10, harmonic, with imaginary wavenumbers written as negative", "moving_atoms": "C5H9N2O", "zero_point_energy_less_the_reactants_eV": -0.03, "wavenumbers_per_cm": [3281, 3259, 3152, 3145, 3112, 3106, 3038, 3034, 1599, 1513, 1504, 1498, 1487, 1475, 1448, 1423, 1407, 1371, 1364, 1341, 1257, 1224, 1151, 1147, 1145, 1094, 1088, 1039, 1030, 943, 824, 776, 743, 724, 642, 632, 618, 434, 302, 273, 238, 203, 148, 145, 128, 94, 70, 57, 49, 26, -185]}, "positions_Å": {"the saddle": "Si71 10.35 0.71 14.56; O106 11.15 0.89 15.90; H107 12.28 0.75 16.04; C110 15.04 2.28 15.47; N111 14.81 1.16 16.36; C112 15.77 0.62 17.19; C113 15.19 -0.42 17.83; N114 13.89 -0.47 17.37; C115 12.90 -1.46 17.76; C116 13.64 0.49 16.46; H117 15.36 3.16 16.04; H118 15.80 2.03 14.73; H119 14.10 2.51 14.96; H120 16.79 0.99 17.21; H121 15.58 -1.12 18.54; H122 13.22 -2.45 17.44; H123 12.78 -1.46 18.85; H124 11.96 -1.21 17.29", "the path's end": "Si71 10.39 0.70 14.60; O106 11.26 0.83 15.88; H107 12.92 1.00 15.91; C110 15.38 2.49 15.34; N111 15.09 1.40 16.26; C112 16.00 0.82 17.12; C113 15.34 -0.17 17.77; N114 14.05 -0.18 17.28; C115 12.98 -1.09 17.65; C116 13.91 0.79 16.37; H117 15.73 3.36 15.89; H118 16.14 2.17 14.63; H119 14.47 2.74 14.80; H120 17.02 1.14 17.16; H121 15.68 -0.89 18.49; H122 13.23 -2.10 17.33; H123 12.84 -1.06 18.73; H124 12.07 -0.74 17.15"}}], "rates": {"about": "Rates are by transition-state theory, from each named method's energies on r²SCAN+rVV10's structures, with a value for each temperature. The spread is the range of the methods' logarithms. rev-vdW-DF2 and optB88-vdW are close kin, so their agreement shows little. Gases are ideal, with their translation, rigid rotation, symmetry number and spin. Calculated vibrations are r²SCAN+rVV10's harmonic ones, of the whole molecule and of the surface's light atoms that it engages. A small imaginary one counts as real, and any under 50 cm⁻¹ is raised to that. Every site is taken to cover 0.2 nm², to match the calculated one, to ignore its neighbours and to trap each molecule that strikes it while it's empty. Desorption follows from that by detailed balance. “At once” marks a constant over kT/h, about 10¹³ s⁻¹, where this theory fails and no spread is given. A reaction's rate is how fast an unreacted site is converted for good, if that were its only reaction. A product can fall back until its by-product leaves, or until a further step uses it up, which is assumed to take a second. Only the time that a site spends unreacted is counted, so a rate can exceed that step's. The rate includes the wait for a molecule, so it can't exceed the collisions, and methods that all reach that limit may still differ on the barrier. Tunnelling, other conformers and a weakly bound molecule's free gliding are left out, so the spread isn't the whole error. These are single steps on an ideal face, and not rates of growth.", "celsius": [150, 250, 350, 450], "gas_pressure_Pa": 10, "log10_collisions_with_a_site_per_second": [4.4, 4.4, 4.3, 4.3], "the_whole_molecule": {"vibrations": "calculated", "entropy_of_adsorption_J_per_mol_K_at_250_C_and_1_bar": -174, "desorption": {"log10_prefactor_per_second_at_250_C": 17.2, "arrhenius_activation_energy_eV_at_250_C": {"r²SCAN+rVV10": 1.12, "rev-vdW-DF2": 1.1, "optB88-vdW": 1.31, "HSE06-D3(BJ)": 1.18, "ωB97M-V": 1.06}, "log10_rate_constant_per_second": {"r²SCAN+rVV10": [3.9, 6.4, 8.1, 9.4], "rev-vdW-DF2": [4.1, 6.6, 8.3, 9.5], "optB88-vdW": [1.7, 4.7, 6.7, 8.1], "HSE06-D3(BJ)": [3.2, 5.9, 7.7, 9.0], "ωB97M-V": [4.6, 7.1, 8.7, 9.8], "spread": [2.9, 2.4, 2.0, 1.7]}}, "log10_share_of_sites_taken_if_it_did_not_react": {"r²SCAN+rVV10": [-0.1, -2.1, -3.8, -5.1], "rev-vdW-DF2": [-0.2, -2.3, -4.0, -5.2], "optB88-vdW": [0.0, -0.5, -2.3, -3.8], "HSE06-D3(BJ)": [0.0, -1.5, -3.4, -4.7], "ωB97M-V": [-0.4, -2.7, -4.3, -5.5], "spread": [0.4, 2.2, 2.0, 1.7]}}, "reactions": [{"equation": "O–H* + IMe → O* and (IMe·H)*", "note": "By r²SCAN+rVV10 at 150 °C its product mostly falls back, so its rate rests on the assumed further step, and would be higher if that is quicker.", "vibrations": "calculated", "over_its_transition_state_from_the_bound_molecule": {"log10_rate_constant_per_second": {"r²SCAN+rVV10": ["at once", "at once", "at once", 13.2], "rev-vdW-DF2": ["at once", "at once", "at once", "at once"], "optB88-vdW": ["at once", "at once", "at once", "at once"], "HSE06-D3(BJ)": ["at once", "at once", "at once", 13.1], "ωB97M-V": ["at once", "at once", 13.0, 12.9]}}, "log10_reverse_rate_constant_per_second": {"r²SCAN+rVV10": [12.8, 12.9, 12.9, 13.0], "rev-vdW-DF2": [12.4, 12.5, 12.6, 12.7], "optB88-vdW": [12.0, 12.2, 12.4, 12.5], "HSE06-D3(BJ)": [12.9, 12.9, 13.0, 13.0], "ωB97M-V": [12.3, 12.5, 12.6, 12.7], "spread": [0.9, 0.7, 0.6, 0.5]}, "log10_rate_of_first_reaching_its_product_per_site_per_second": {"r²SCAN+rVV10": [4.4, 4.4, 4.3, 4.3], "rev-vdW-DF2": [4.4, 4.4, 4.3, 4.3], "optB88-vdW": [4.4, 4.4, 4.3, 4.3], "HSE06-D3(BJ)": [4.4, 4.4, 4.3, 4.3], "ωB97M-V": [4.4, 4.4, 4.3, 4.3], "spread": [0.0, 0.0, 0.0, 0.0]}, "log10_rate_per_site_per_second": {"r²SCAN+rVV10": [0.7, -1.5, -3.5, -4.9], "rev-vdW-DF2": [1.3, -1.2, -3.2, -4.7], "optB88-vdW": [1.7, 0.8, -1.4, -3.1], "HSE06-D3(BJ)": [0.7, -1.1, -3.1, -4.6], "ωB97M-V": [0.5, -2.1, -3.9, -5.3], "spread": [1.2, 2.9, 2.5, 2.2]}}]}, "run_times": ["placing of the adsorbate's starts, by geometry alone: 3 s on 4 vCPUs (Intel Xeon).", "relaxations with a learned potential, and not DFT, 2 runs (124 atoms): 1 to 45 s each on one shared H100.", "anneals by molecular dynamics, and relaxations with a learned potential, and not DFT, 2 runs (124 atoms): 44 to 51 s each on one shared H100.", "search for poses with the learned potential PET-MAD-S 1.6.0 and D3 (124 atoms): 1,461 s on 16 vCPUs (AMD EPYC).", "r²SCAN+rVV10 relaxation, with the learned potential PET-MAD choosing the steps, 10 runs (109 to 124 atoms): 42 to 249 s each on 16 vCPUs (AMD EPYC).", "r²SCAN+rVV10 single point, with a search for lower electronic states, 8 runs (109 to 124 atoms): 48 to 149 s each on 16 vCPUs (AMD EPYC, Intel Xeon).", "r²SCAN+rVV10 relaxation of a molecule in the DFT code, with the learned potential PET-MAD choosing the steps (15 atoms): 32 s on 8 vCPUs (AMD EPYC).", "r²SCAN+rVV10 single point of a molecule in the DFT code, with a search for lower electronic states (15 atoms): 37 s on 8 vCPUs (AMD EPYC).", "search for the step's paths with the learned potential PET-MAD and D3(BJ) (124 atoms): 3,349 s on 16 vCPUs (Intel Xeon).", "first guesses at the step's saddles with the learned potential PET-MAD and D3(BJ) (124 atoms): 681 s on 16 vCPUs (AMD EPYC).", "searches for saddles and their ends with a learned potential, and not DFT, 3 runs (124 atoms): 14 to 53 s each on one shared H100.", "turning groups about their bonds, with no energies: 3 s on 4 vCPUs (AMD EPYC).", "checks of the proposed structures with the learned potential PET-MAD and D3(BJ) (124 atoms): 241 s on 8 vCPUs (AMD EPYC).", "r²SCAN+rVV10 search for saddles and their ends in the DFT code, with the learned potential PET-MAD choosing the steps (124 atoms): 494 s on 16 vCPUs (AMD EPYC).", "rev-vdW-DF2 single point of a molecule in the DFT code, with a search for lower electronic states (15 atoms): 41 s on 8 vCPUs (AMD EPYC).", "optB88-vdW single point of a molecule in the DFT code, with a search for lower electronic states (15 atoms): 36 s on 8 vCPUs (AMD EPYC).", "HSE06-D3(BJ) single point of a molecule in the DFT code, with a search for lower electronic states (15 atoms): 58 s on 8 vCPUs (AMD EPYC).", "ωB97M-V single point of a molecule in the DFT code, with a search for lower electronic states (15 atoms): 120 s on 8 vCPUs (AMD EPYC).", "rev-vdW-DF2 single point, with a search for lower electronic states, 2 runs (109 to 124 atoms): 34 to 72 s each on 16 vCPUs (AMD EPYC, Intel Xeon).", "optB88-vdW single point, with a search for lower electronic states, 2 runs (109 to 124 atoms): 43 to 84 s each on 16 vCPUs (AMD EPYC, Intel Xeon).", "HSE06-D3(BJ) single point, with a search for lower electronic states, 2 runs (109 to 124 atoms): 13 to 16 s each on one H200.", "ωB97M-V single point, with a search for lower electronic states, 2 runs (109 to 124 atoms): 31 to 32 s each on one H200.", "rev-vdW-DF2 single points on 3 structures in the DFT code, with a search for lower electronic states (124 atoms): 120 s on 16 vCPUs (AMD EPYC).", "optB88-vdW single points on 3 structures in the DFT code, with a search for lower electronic states (124 atoms): 154 s on 16 vCPUs (AMD EPYC).", "HSE06-D3(BJ) single points on 3 structures in the DFT code, with a search for lower electronic states (124 atoms): 37 s on one H200.", "ωB97M-V single points on 3 structures in the DFT code, with a search for lower electronic states (124 atoms): 77 s on one H200.", "r²SCAN+rVV10 force constants by finite differences in the DFT code, 7 runs (109 to 124 atoms): 140 to 1,418 s each on 16 vCPUs (AMD EPYC, Intel Xeon).", "r²SCAN+rVV10 force constants by finite differences in the DFT code (15 atoms): 515 s on 8 vCPUs (Intel Xeon).", "single points of a molecule or a capped cluster in HSE06-D3(BJ), ωB97M-V, r²SCAN+rVV10, in a triple-zeta basis, in the DFT code, 5 runs (6 to 21 atoms): 4 to 18 s each on 8 vCPUs (AMD EPYC).", "CCSD(T) of a molecule or a capped cluster in a triple-zeta basis, with MP2 in a quadruple-zeta one, in the DFT code (6 atoms): 6 s on 8 vCPUs (AMD EPYC).", "CCSD(T) of a molecule or a capped cluster in a triple-zeta basis, with MP2 in a quadruple-zeta one, in the DFT code, 4 runs (15 to 21 atoms): 55 to 157 s each on 16 vCPUs (AMD EPYC)."]}